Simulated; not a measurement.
{"formula": "La3Sb2Te", "space_group": "P-3m1", "property": "optical response and colour of a metal", "method": {"name": "r²SCAN+rVV10", "program": "dft", "known_error": "In our tests on 21 metals, its reflectance near 633 nm missed the measured one by 4 percentage points in the median, but by 19 to 28 in copper, TiN and AuAl₂, and in an earlier test by 38 in VN."}, "notes": ["The spectrum is that of independent particles, without local fields or spin–orbit coupling. The free electrons' damping isn't calculated, but taken as 0.1 eV. The transitions between bands are smeared by 0.1 eV, and their lifetimes, which would smooth peaks and dips, are left out.", "A reflectance is a flat surface's at normal incidence, and the colour is that of its mirror reflection in daylight. They and ε are means over polarisations. The film is free-standing and has that mean ε, and the sunlight is AM1.5G. The sphere is far smaller than the wavelength, and a value for a range is a mean over photon energy.", "r²SCAN+rVV10 misplaces the f levels of La, so the transitions from or to them are unreliable.", "The lowest plasmon is taken as the first energy at which ε₁ rises through zero with an ε₂ under 2, or under 5 if that zero is sharp. The strongest peak of energy loss can lie far higher."], "caution": "The crystal's structure or ground state is in some doubt; see the notes after the results.", "values": {"unscreened_plasma_energy_of_free_electrons_eV": 3.39, "least_unscreened_plasma_energy_over_polarisations_eV": 3.28, "polarisation_of_plasmon_and_onset": "none, as they are those of the mean ε", "lowest_plasmon_eV": 1.02, "interband_onset_eV": null, "width_of_clear_window_above_plasmon_eV": 0.39, "reflectance_percent": {"450 nm": 35, "550 nm": 35, "633 nm": 33, "650 nm": 33}, "permittivity_at_633_nm": {"ε1": 10, "ε2": 6.9}, "interband_ε2": {"0.5 eV": 0.67, "0.75 eV": 0.2, "1 eV": 0.12, "1.25 eV": 0.15, "1.5 eV": 2.2, "2 eV": 7.0, "3 eV": 9.5, "5 eV": 9.4}, "colour_CIELAB": {"L*": 66, "a*": -2, "b*": -1, "C*": 2}, "sunlight_absorbed_by_an_opaque_piece_percent": 64, "daylight_through_a_10_nm_film_percent": 42, "width_of_hyperbolic_range_eV": 0.0, "absorption_of_a_small_sphere_in_water_um2_per_um3": {"400 to 700 nm": 11, "700 to 1350 nm": 6.2}, "mean_interband_ε2_from_800_to_2500_nm": 0.48}, "structure": {"cell": {"a": 4.602, "c": 11.283}, "sites": [["La", "1a", 0, 0, 0], ["La", "2d", "1/3", "2/3", 0.3262], ["Sb", "2d", "1/3", "2/3", 0.8325], ["Te", "1b", 0, 0, 0.5]], "relaxed_in": "r²SCAN+rVV10", "starting_structure": "a calculated one from the Open Quantum Materials Database"}, "ground_state": {"method": "r²SCAN+rVV10", "program": "dft", "energy_above_hull_meV_per_atom": 7, "magnetic_order": "none"}, "notes_on_the_results": {"notes": ["The free electrons' plasma energy is 3.39 eV (3.4 across c and 3.3 along c). With the transitions between bands, the lowest plasmon lies at 1.02 eV, where the mean ε₁ rises through zero and ε₂, with the free electrons' part, is 1.2. By axis, the lowest plasmons are: 1.02 eV across c and 1.04 eV along c.", "Up to 8 eV, the mean ε₂ of the transitions between bands has local peaks of 11 at 3.6 eV and 9.6 at 5.5 eV. It is already over 1 at 0.3 eV, the lowest energy that is looked at, so no onset is given. But it falls under 1 higher up. Counting only energies below 5 eV, it stays there longest from 0.44 eV, and that stretch ends at 1.41 eV. It stays under 1 from the plasmon up to 1.41 eV, which is a clear window of 0.39 eV.", "Between 0.5 and 5 eV, a small sphere of it in water absorbs with its most prominent peak at 0.91 eV, where its cross-section for each volume is 57 μm² per μm³ and ε is −3.9 + 1.5i for the polarisation that absorbs most. The sphere's plasmon needs ε₁ near −3.5 and a small ε₂.", "From 5.44 eV to 5.50 eV, ε₁ is negative for one polarisation and positive for another. But to count as hyperbolic it has to be larger in size than ε₂ in both, and no such range is 0.05 eV wide. Within that stretch it comes nearest at 5.47 eV, where ε is 0.31 + 9.4i across c and −0.36 + 9.9i along c.", "The remaining notes are on the crystal's structure and ground state.", "The crystal lies 7 meV per atom above another structure of this formula, one from Alexandria in space group Immm."]}, "run_times": {"this_property": ["r²SCAN+rVV10 single point with independent-particle optics (6 atoms, 400 k-points, 133 bands, k·p interpolation between the k-points): 84 s on 4 vCPUs (AMD EPYC)."]}}